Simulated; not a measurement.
{"formula": "Y3Ga11", "space_group": "Immm", "property": "relaxed structure and formation energy", "method": {"name": "r²SCAN", "program": "dft", "known_error": "On alloys and other crystals with few anions or none in our tests, it missed measured formation enthalpies by 0.05 eV per atom and volumes by 1.5% on average. Its competing phases and elements may have used any of our builds. Put on one zero, their energies agreed within 0.13 meV per atom in nine of ten, but about one magnetic run in fifty ended in another state."}, "notes": ["A learned potential took the relaxation's first steps, and DFT finished it. No distortion of lower symmetry was looked for, except any that an order of spins or orbitals brings, so the crystal may be unstable against one.", "The hull is built from a list of measured and predicted phases of these elements, in the same method. Most of those were relaxed by a learned potential and then loosely by DFT, which in a few left the potential's cell as it was.", "In our tests the cohesive energies of 22 transition metals missed by 0.4 eV per atom on average, and a compound carries its elements' errors in proportion.", "The states at the Fermi level are averaged over about 0.1 eV.", "A label such as Y1 counts that element's sites, in the structure's order.", "The formation energy is relative to hcp Y (ferromagnetic in r²SCAN, unlike the real metal; the moments lower that metal by about 40 meV per Y atom) and α-Ga.", "Our list of phases has no other structure of this formula, so none was compared."], "structure": {"cell": {"a": 4.263, "b": 9.779, "c": 12.695}, "sites": [["Y", "2a", 0, 0, 0], ["Y", "4i", 0, 0, 0.3229], ["Ga", "2d", 0.5, 0, 0.5], ["Ga", "4h", 0, 0.2164, 0.5], ["Ga", "8l", 0, 0.2705, 0.1446], ["Ga", "8l", 0, 0.3736, 0.3351]], "relaxed_in": "r²SCAN", "before_relaxation": {"source": "a calculated one from the Alexandria database", "space_group": "Immm", "cell": {"a": 4.225, "b": 10.036, "c": 12.855}, "sites": [["Y", "2a", 0, 0, 0], ["Y", "4i", 0, 0, 0.3224], ["Ga", "2d", 0.5, 0, 0.5], ["Ga", "4h", 0, 0.2165, 0.5], ["Ga", "8l", 0, 0.2729, 0.1441], ["Ga", "8l", 0, 0.3757, 0.335]]}}, "values": {"formation_energy_eV_per_atom": -0.464, "energy_above_hull_meV_per_atom": 43, "cohesive_energy_eV_per_atom": 3.58, "band_gap_eV": 0.0, "states_at_fermi_level_per_eV_per_atom": 0.25, "unenhanced_sommerfeld_coefficient_mJ_per_K2_per_mol_of_atoms": 0.58, "density_g_per_cm3": 6.49, "volume_Å3_per_atom": 18.9, "magnetic_order": "none", "dimensions_of_bonding": 3, "is_polar": false, "nearest_neighbours_Å": {"Ga–Ga": 2.47, "Y–Ga": 3.09}, "neighbours": {"Y1": "16 Ga (4 at 3.22, 8 at 3.23 and 4 at 3.50 Å)", "Y2": "14 Ga at 3.09 to 3.48 Å", "Ga1": "8 Ga (4 at 2.90 and 4 at 3.00 Å) and 4 Y at 3.10 Å [cuboctahedron]", "Ga2": "8 Ga (2 at 2.60, 4 at 2.82 and 2 at 3.00 Å) and 4 Y (2 at 3.09 and 2 at 3.50 Å)", "Ga3": "6 Ga at 2.57 to 2.90 Å and 4 Y (2 at 3.12, 1 at 3.22 and 1 at 3.48 Å) [2 more Ga at 3.45 Å]", "Ga4": "5 Ga at 2.47 to 2.62 Å and 4 Y (2 at 3.18 and 2 at 3.23 Å)"}, "lowest_mixture_of_other_formulas": [{"formula": "Y3Ga8", "space_group": "C2/m", "share_of_atoms": 0.55, "formation_energy_eV_per_atom": -0.64, "structure_is_by_analogy": true}, {"formula": "YGa6", "space_group": "P4/nbm", "share_of_atoms": 0.45, "formation_energy_eV_per_atom": -0.345, "structure_is_from": "the Materials Project"}], "energy_above_that_mixture_meV_per_atom": 43}, "notes_on_the_results": {"notes": ["The relaxed crystal is itself among the listed phases, one from Alexandria.", "No lower state came from starting with parallel or opposed spins.", "Its electrons could fill whole bands, but these overlap the next by at least 1.25 eV."]}, "run_times": {"relaxation_and_ground_state": ["The learned potential PET-MAD, first guess at the structure, which DFT may not use (14 atoms): 15 s on 4 vCPUs (AMD EPYC).", "r²SCAN single point, 4 runs (14 atoms): from 11 s (144 k-points, light settings) to 18 s (40 k-points, spin-polarised) on 4 vCPUs (AMD EPYC), summing to 57 s.", "r²SCAN single point, 9 runs: from 8 s (14 atoms, 135 k-points, spin-polarised, light settings) to 21 s (28 atoms, 96 k-points, spin-polarised, light settings) on 16 vCPUs (AMD EPYC), summing to 1.9 min.", "r²SCAN relaxation (14 atoms, 135 k-points, 8 steps): 16 s on 16 vCPUs (AMD EPYC).", "r²SCAN single point with band energies (14 atoms, 160 k-points, bands at 135 k-points): 18 s on 16 vCPUs (AMD EPYC).", "Together these used 44 vCPU-minutes."]}}